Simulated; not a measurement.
{"formula": "NaH6TeO6F", "space_group": "R3", "property": "large polarons", "method": {"name": "r²SCAN+rVV10, by Fröhlich's model and Feynman's solution of it, from the band masses, the Born charges and the vibrations at Γ, with the response to a field in r²SCAN", "program": "dft", "known_error": "In our tests on six simple semiconductors and halides, the electrons' coupling lay within 20% of the value that follows from measurements in five (listed by Devreese, arXiv:cond-mat/0004497) and was half of it in CuCl (whose measured phonon we took from memory), and holes, edges of d or f bands and compounds of Pb, Bi or Po weren't tested."}, "notes": ["Spin–orbit coupling is left out. Where an edge is made of the levels of Te, other than s levels, it can change that carrier's mass severalfold, and the other values change with the mass.", "Masses are in electron masses, at the polar phonons' energy from each band edge, and α is the Fröhlich coupling. The model leaves out short-range forces, which can trap a carrier whatever its α.", "Here k is in the reciprocal vectors of the cell that is given.", "The remaining notes are on the crystal's structure and ground state.", "The gap in r²SCAN+rVV10 is typically 20 to 30% too narrow, by our tests."], "structure": {"cell": {"a": 5.929, "c": 13.414}, "sites": [["Na", "3a", 0, 0, 0], ["H", "9b", 0.016, 0.5404, 0.8991], ["H", "9b", 0.1091, 0.4097, 0.463], ["Te", "3a", 0, 0, 0.3715], ["O", "9b", 0.0208, 0.7391, 0.2938], ["O", "9b", 0.0978, 0.3748, 0.1196], ["F", "3a", 0, 0, 0.8214]], "relaxed_in": "r²SCAN+rVV10", "starting_structure": "a calculated one from the Materials Project"}, "values": {"electron_frohlich_coupling": 2.94, "electron_polaron_binding_meV": 221, "electron_polaron_mass_m_e": 1.3, "hole_frohlich_coupling": 11.9, "hole_polaron_binding_meV": null, "hole_polaron_mass_m_e": null, "mean_longitudinal_polar_phonon_meV": 72}, "ground_state": {"method": "r²SCAN+rVV10", "program": "dft", "energy_above_hull_meV_per_atom": 0, "magnetic_order": "none"}, "notes_on_the_results": {"notes": ["ε∞ is 2.55 and ε₀ is 6.35, and 1/ε∞ − 1/ε₀, as a mean over directions, is 0.235. The longitudinal polar modes that screen most lie between 33 and 344 meV. One mean stands for them only roughly.", "Electrons, at Γ: the conductivity mass is 0.72, and α uses ⟨√m⟩² = 0.69. Summed over the polar modes, α is 2.94, and with a mean phonon of 72 meV the length √(ħ/2mω) is 8.7 Å. The polaron is bound by 221 meV, and its mass is 1.3.", "Holes, at a point near k = (0.57, −0.42, 0.96): the conductivity mass is 13, and α uses ⟨√m⟩² = 11. Summed over the polar modes, α is 11.88, and with a mean phonon of 73 meV the length √(ħ/2mω) is 2.2 Å. The polaron is bound by 1300 meV, and its mass is 4400. With the band's anisotropy, the coupling adds to the polaron's mass, to first order, as α = 14.34 would in a round band. By direction and band, the masses run from about 4.4 to 27 or more, so one mass stands for them only roughly. The polaron's binding and mass count as no value, since so strongly coupled a carrier may well trap itself and hop, which a large polaron's model doesn't describe. Many carriers would lie further from the edge than the band was followed, so the conductivity mass and the polaron's mass are rough.", "Each band within 0.12 eV of an edge is calculated out to 0.4 Å⁻¹ from it, and interpolated smoothly between the calculated directions. The conductivity mass is from the carriers' mean squared speed in those bands, by Boltzmann's weights. Their kT is set to two fifths of the phonons' energy, so that a parabolic band's current would be carried at that energy.", "For the coupling and the range of masses, a band is taken as a parabola in each direction, which understates α and the polaron's mass where it flattens further out. Where it doesn't reach the phonons' energy, the parabola is fitted where it comes nearest to that, and is rough. In the coupling, a split-off band counts by its Boltzmann factor at 300 K, or is left out if it's over 0.04 eV away and flat in some direction. A polaron's mass is the conductivity mass times the factor that Feynman's whole solution gives for the ellipsoid that best fits its band."]}, "run_times": {"this_property": ["r²SCAN+rVV10 finite-difference Γ-point phonons with their ground state (15 atoms, 4×4×4 k-mesh): 75 s on 16 vCPUs (AMD EPYC).", "r²SCAN DFPT permittivity and Born charges with their ground state (15 atoms, 4×4×4 k-mesh, further k-points of its own for the field's response): 8 s on 16 vCPUs (AMD EPYC).", "r²SCAN+rVV10 single point with band energies, 2 runs (15 atoms, 4×4×4 k-mesh): 7 s (bands at 77 k-points) and 15 s (bands at 393 k-points) on 16 vCPUs.", "r²SCAN+rVV10 single point with band energies (15 atoms, 4×4×4 k-mesh, bands at 1 k-point): 6 s on 4 vCPUs (AMD EPYC).", "Together these used 28 vCPU-minutes."]}}